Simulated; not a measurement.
{"formula": "HfCd2In", "space_group": "P4/mmm", "property": "electric field gradients and quadrupole couplings", "method": {"name": "r²SCAN", "program": "dft", "known_error": "In our tests on 74 crystals, 83 quadrupole couplings of various elements lay typically 10% from the measured ones, and within 25% four times in five, though small ones can be far off."}, "notes": ["The gradients are for atoms at rest. Vzz is the tensor's principal value of largest size. A coupling is the size of eQVzz/h, for the isotope's tabulated quadrupole moment Q (Stone, IAEA, INDC(NDS)-0833, 2021).", "Spin–orbit coupling is left out, which can move the gradients at and beside Hf and In. In our tests it moved some heavy elements' by next to nothing, and Bi's in Bi₂Se₃ by over half."], "caution": "Some of these results are doubtful; see the notes after them.", "structure": {"cell": {"a": 4.313, "c": 4.494}, "sites": [["Hf", "1a", 0, 0, 0], ["Cd", "2e", 0, 0.5, 0.5], ["In", "1c", 0.5, 0.5, 0]], "relaxed_in": "r²SCAN", "starting_structure": "a calculated one from the Alexandria database"}, "values": {"sites": {"Hf": {"Vzz_1e21_V_per_m2": 1.93, "asymmetry": 0.0, "isotope": "177Hf", "quadrupole_coupling_size_MHz": 157, "highest_NQR_line_MHz": 33.7}, "Cd": {"Vzz_1e21_V_per_m2": 9.83, "asymmetry": 0.11}, "In": {"Vzz_1e21_V_per_m2": 17.1, "asymmetry": 0.0, "Vzz_axis": "along c", "isotope": "115In", "quadrupole_coupling_size_MHz": 318, "highest_NQR_line_MHz": 53.1}}}, "ground_state": {"method": "r²SCAN", "program": "dft", "energy_above_hull_meV_per_atom": 0, "magnetic_order": "none"}, "notes_on_the_results": {"notes": ["By Löwdin's projections, In's p orbital along the axis of Vzz holds 0.89 electrons, and the two across it 1.03 each on average. These counts move charge from anions to cations, so they compare only between sites with like neighbours, and to about 0.03 electron. In our tests an imbalance of under 0.2 electron followed the gradient poorly.", "At Hf and Cd, a coarser mesh of k-points may change the gradient by up to a quarter, or by 0.04 × 10²¹ V/m² where it is small."]}, "run_times": {"this_property": ["r²SCAN single point with electric field gradients (4 atoms, 11,492 k-points): 13 s on 16 vCPUs (Intel Xeon).", "r²SCAN single point with electric field gradients (4 atoms, 4,704 k-points): 49 s on 4 vCPUs (Intel Xeon).", "r²SCAN single point (4 atoms, 2,420 k-points): 31 s on 4 vCPUs (Intel Xeon).", "Together these used 8.8 vCPU-minutes."]}}